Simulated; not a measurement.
{"material": "amorphous Tb₂O₃ on GaN", "family": "amorphous insulators on GaN and silicon carbide", "design": {"channel": "GaN", "host": "Tb", "guest": null, "share": 0.5, "nitrogen": 0}, "what": "one cell of amorphous Tb₂O₃", "formula": "Tb38O57", "method": "Quenched from the melt with the learned potential PET-MAD, which also gave the vibrations, and relaxed with its cell in r²SCAN (our DFT code). The gap with vibrations is from one snapshot, so its difference from the gap at rest is noisy. A gap is at Γ. It passes over one filled level for every 20 anions, and up to as many empty ones that are spread over fewer than ten atoms. The optical permittivity is from r²SCAN in VASP.", "check_against_measurements": {"summary": "Barriers for holes were compared with 18 photoemission values from three groups, mostly of simple oxides on GaN. A change of insulator within one group's values was 0.63 eV off, against 1.03 eV for predicting no change, but among the metal oxides alone it was hardly better than predicting no change. Barriers for electrons failed the same check (1.6 eV off, no better than no change), and oxynitrides, the interface's own dipole and the other properties are unchecked.", "properties": {"barrier for holes": {"bar": "missed, with an error in a change of 0.63 eV, where 0.5 was allowed and predicting no change gives 1.03", "least_change_taken_as_resolved": "0.65 eV"}}, "failed": {"barrier for electrons": "an error in a change of 1.63 eV, against a bar of 0.50 and 1.60 for predicting no change"}}, "known_limit": "Against 12 measured cases on GaN and SiC, ten of this method's conduction edges were within about 0.8 eV, as often high as low. MgO's was about 3 eV too low, and that of an oxide of Al and Ti 1.5 eV too high. So a change in the barrier for electrons between insulators was no better than predicting none. Where our DFT code holds a lanthanide's 4f shell in the core, it uses pslibrary's PAW files with an added f projector. That projector was set by agreement with VASP, so a repeat in VASP isn't wholly independent.", "caveats": ["The learned potential treated Tb as Y. DFT has Tb with its 4f shell in the core, so the edges leave out any 4f levels.", "By our own rule, a cell is partly crystallised if its cations' strongest Bragg peak is over half a perfect crystal's. Glassy ones have 0.15 to 0.4 of it, and some lie between.", "The hybrid's gaps of these glasses can miss those of real films by about 2 eV either way. Silica's is 9.9 eV against a measured 8.9 (Afanas'ev and Stesmans, 2000), and MgO's barriers on GaN are 2.3 eV for holes and 0.1 for electrons, against a measured 1.2 and 2.8 (Supardan and colleagues, 2019)."], "quench_ps": 13.8, "partly_crystallised": true, "density_g_cm3": 7.488, "optical_permittivity_zz": 3.733, "gap_ev": {"r2scan": 3.387, "hse06": 4.344, "dielectric_dependent_pbe0": 5.23, "dielectric_dependent_pbe0_with_vibrations": 5.03}, "cations": {"Tb": {"anions_around": 5.789, "median_bond_angstrom": 2.279}}, "largest_force_left_ev_angstrom": 0.028, "structure_from_learned_potential": {"lattice_angstrom": [[11.528, 0.0, 0.0], [0.0, 11.528, 0.0], [0.0, 0.0, 11.528]], "sites_fractional": [["O", 0.6058, 0.6775, 0.479], ["Tb", 0.1337, 0.889, 0.1094], ["Tb", 0.5006, 0.5412, 0.3868], ["O", 0.8621, 0.1933, 0.5817], ["Tb", 0.9487, 0.4061, 0.8848], ["Tb", 0.3823, 1.0, 0.2981], ["O", 0.1229, 0.0863, 0.6294], ["O", 0.1606, 0.3694, 0.1978], ["Tb", 0.2929, 0.4626, 0.5666], ["O", 0.8085, 0.557, 0.5998], ["Tb", 0.2533, 0.7231, 0.3487], ["Tb", 0.3768, 0.7872, 0.6115], ["Tb", 0.9097, 0.7918, 0.8461], ["O", 0.5774, 0.8635, 0.2034], ["O", 0.9113, 0.2803, 0.208], ["Tb", 0.8598, 0.2056, 0.3821], ["O", 0.1166, 0.462, 0.5118], ["Tb", 0.5804, 0.0321, 0.712], ["Tb", 0.0332, 0.4491, 0.3349], ["O", 0.6857, 0.2506, 0.3041], ["O", 0.9936, 0.9514, 0.7827], ["O", 0.4122, 0.8494, 0.4229], ["O", 0.2912, 0.5251, 0.7551], ["O", 0.1314, 0.4637, 0.9517], ["Tb", 0.8502, 0.002, 0.6204], ["O", 0.6692, 0.2727, 0.0491], ["Tb", 0.1184, 0.0607, 0.399], ["Tb", 0.5838, 0.3195, 0.8891], ["Tb", 0.5442, 0.2562, 0.4486], ["O", 0.9882, 0.6217, 0.8022], ["O", 0.3384, 0.6313, 0.4921], ["Tb", 0.9668, 0.6467, 0.1161], ["O", 0.926, 0.0146, 0.4279], ["Tb", 0.7798, 0.5749, 0.4021], ["Tb", 0.7817, 0.3654, 0.6285], ["O", 0.4055, 0.3822, 0.4345], ["Tb", 0.6077, 0.8649, 0.4092], ["O", 0.1313, 0.0562, 0.2114], ["O", 0.3009, 0.0985, 0.4398], ["Tb", 0.0691, 0.2225, 0.1423], ["O", 0.4128, 0.399, 0.9387], ["O", 0.1421, 0.862, 0.4407], ["O", 0.0553, 0.2372, 0.3943], ["O", 0.7611, 0.0294, 0.7887], ["Tb", 0.322, 0.1327, 0.626], ["Tb", 0.7173, 0.6134, 0.9376], ["O", 0.7733, 0.3047, 0.8251], ["O", 0.9698, 0.8253, 0.2014], ["O", 0.6291, 0.4153, 0.5224], ["O", 0.9938, 0.2114, 0.9459], ["O", 0.6769, 0.9498, 0.5677], ["Tb", 0.4487, 0.7411, 0.1285], ["O", 0.9698, 0.4001, 0.6996], ["Tb", 0.9485, 0.8172, 0.3963], ["Tb", 0.7915, 0.1412, 0.9318], ["O", 0.7458, 0.7244, 0.7908], ["O", 0.5505, 0.0641, 0.3504], ["O", 0.0648, 0.7582, 0.9816], ["O", 0.6472, 0.5119, 0.275], ["O", 0.3125, 0.6534, 0.9953], ["O", 0.8236, 0.7482, 0.0215], ["O", 0.5558, 0.653, 0.0083], ["O", 0.2771, 0.1728, 0.8412], ["Tb", 0.9886, 0.5847, 0.611], ["Tb", 0.055, 0.2834, 0.579], ["O", 0.6141, 0.5005, 0.8082], ["Tb", 0.6481, 0.6338, 0.6608], ["Tb", 0.3809, 0.0605, 0.9463], ["Tb", 0.7593, 0.3952, 0.1756], ["O", 0.7619, 0.0366, 0.0935], ["Tb", 0.1045, 0.8879, 0.6324], ["O", 0.4859, 0.7054, 0.7288], ["O", 0.5111, 0.1823, 0.6207], ["O", 0.3838, 0.6067, 0.2427], ["Tb", 0.2557, 0.5108, 0.1232], ["O", 0.8779, 0.3894, 0.4463], ["O", 0.2078, 0.7561, 0.7022], ["Tb", 0.2567, 0.3625, 0.8438], ["O", 0.1341, 0.6138, 0.2227], ["O", 0.429, 0.086, 0.1239], ["O", 0.201, 0.9868, 0.9626], ["Tb", 0.1032, 0.0883, 0.8432], ["O", 0.9713, 0.6329, 0.4278], ["O", 0.8449, 0.4943, 0.0125], ["Tb", 0.769, 0.8603, 0.1594], ["O", 0.5494, 0.1289, 0.8808], ["O", 0.8862, 0.5302, 0.2406], ["Tb", 0.4441, 0.5838, 0.8678], ["O", 0.939, 0.8129, 0.6011], ["O", 0.7712, 0.7859, 0.3391], ["Tb", 0.1684, 0.6516, 0.8614], ["O", 0.2332, 0.3042, 0.6571], ["O", 0.2942, 0.8446, 0.2], ["Tb", 0.6119, 0.1246, 0.1736], ["O", 0.3954, 0.9682, 0.7041]]}, "structure_after_r2scan": {"lattice_angstrom": [[11.888, -0.029, -0.116], [-0.029, 11.366, 0.016], [-0.116, 0.016, 11.411]], "sites_fractional": [["O", 0.6057, 0.6777, 0.4715], ["Tb", 0.1359, 0.8838, 0.1123], ["Tb", 0.5017, 0.5364, 0.3883], ["O", 0.8634, 0.1884, 0.5811], ["Tb", 0.9552, 0.4144, 0.8851], ["Tb", 0.3773, 0.0084, 0.2964], ["O", 0.1302, 0.0864, 0.6311], ["O", 0.1509, 0.377, 0.2011], ["Tb", 0.288, 0.4623, 0.5647], ["O", 0.8072, 0.5563, 0.5982], ["Tb", 0.2596, 0.7276, 0.3502], ["Tb", 0.3742, 0.7927, 0.6139], ["Tb", 0.9118, 0.788, 0.8402], ["O", 0.5829, 0.8724, 0.2012], ["O", 0.9096, 0.2804, 0.2053], ["Tb", 0.8597, 0.1978, 0.379], ["O", 0.1135, 0.4618, 0.5122], ["Tb", 0.5833, 0.0259, 0.7191], ["Tb", 0.0225, 0.4494, 0.3356], ["O", 0.6881, 0.2446, 0.3029], ["O", 0.9899, 0.9569, 0.7798], ["O", 0.4131, 0.8517, 0.421], ["O", 0.2915, 0.5278, 0.7544], ["O", 0.1373, 0.4669, 0.9544], ["Tb", 0.8475, 0.998, 0.6243], ["O", 0.6687, 0.2702, 0.0438], ["Tb", 0.122, 0.0602, 0.4028], ["Tb", 0.5817, 0.3112, 0.8793], ["Tb", 0.5466, 0.2522, 0.452], ["O", 0.9911, 0.6122, 0.8079], ["O", 0.343, 0.6318, 0.4943], ["Tb", 0.9639, 0.6465, 0.1098], ["O", 0.9354, 0.01, 0.4378], ["Tb", 0.7748, 0.5783, 0.3986], ["Tb", 0.7838, 0.3611, 0.6269], ["O", 0.4065, 0.3756, 0.4422], ["Tb", 0.6061, 0.8677, 0.4062], ["O", 0.1351, 0.0546, 0.2139], ["O", 0.3, 0.0995, 0.446], ["Tb", 0.0664, 0.2228, 0.1462], ["O", 0.4197, 0.3979, 0.9308], ["O", 0.1427, 0.8581, 0.4408], ["O", 0.0514, 0.2363, 0.3897], ["O", 0.7612, 0.03, 0.7936], ["Tb", 0.326, 0.1367, 0.6336], ["Tb", 0.7141, 0.6125, 0.9367], ["O", 0.7714, 0.3066, 0.8232], ["O", 0.9655, 0.8277, 0.198], ["O", 0.6301, 0.419, 0.5198], ["O", 0.9968, 0.2138, 0.9481], ["O", 0.6764, 0.9526, 0.5664], ["Tb", 0.4522, 0.7437, 0.1317], ["O", 0.9662, 0.3959, 0.6969], ["Tb", 0.9502, 0.8151, 0.3922], ["Tb", 0.799, 0.1473, 0.9367], ["O", 0.7476, 0.7198, 0.7861], ["O", 0.5431, 0.0692, 0.3502], ["O", 0.0628, 0.7603, 0.9774], ["O", 0.642, 0.5111, 0.2698], ["O", 0.3161, 0.6592, 0.9955], ["O", 0.8255, 0.7493, 0.0153], ["O", 0.5572, 0.6671, 0.0036], ["O", 0.2806, 0.1697, 0.8428], ["Tb", 0.9836, 0.5834, 0.6108], ["Tb", 0.0543, 0.2808, 0.5795], ["O", 0.6083, 0.5014, 0.8071], ["Tb", 0.6452, 0.6275, 0.6563], ["Tb", 0.3791, 0.044, 0.9377], ["Tb", 0.7562, 0.3915, 0.175], ["O", 0.765, 0.0395, 0.1], ["Tb", 0.1009, 0.8887, 0.6321], ["O", 0.4906, 0.711, 0.7244], ["O", 0.5161, 0.1841, 0.6309], ["O", 0.3834, 0.6063, 0.2444], ["Tb", 0.2498, 0.518, 0.1276], ["O", 0.8756, 0.3846, 0.4442], ["O", 0.2112, 0.7639, 0.7065], ["Tb", 0.2601, 0.3633, 0.8493], ["O", 0.135, 0.6305, 0.2173], ["O", 0.4264, 0.0819, 0.119], ["O", 0.1963, 0.985, 0.9634], ["Tb", 0.1042, 0.0917, 0.8434], ["O", 0.9663, 0.6281, 0.4248], ["O", 0.8467, 0.4953, 0.0098], ["Tb", 0.7697, 0.8589, 0.1571], ["O", 0.5478, 0.1173, 0.8878], ["O", 0.8783, 0.5344, 0.2377], ["Tb", 0.4454, 0.587, 0.8662], ["O", 0.9426, 0.7997, 0.6091], ["O", 0.7719, 0.7888, 0.3419], ["Tb", 0.171, 0.6539, 0.8627], ["O", 0.2296, 0.3044, 0.6617], ["O", 0.3, 0.8474, 0.1977], ["Tb", 0.6072, 0.1175, 0.1673], ["O", 0.3975, 0.9706, 0.7195]]}, "run_times": ["r²SCAN and HSE06 on the channel's crystal in our DFT code (4 atoms): 11 s on 16 vCPUs (Intel Xeon).", "melt, quench and vibrations of the glass with PET-MAD, 6 runs (95 atoms): 2,027 to 2,539 s each on 4 vCPUs (AMD EPYC).", "r²SCAN relaxation of the glass in our DFT code, 6 runs (95 atoms): 109 to 561 s each on 16 vCPUs (AMD EPYC, Intel Xeon).", "levels of the glass in our DFT code, once with HSE06 and twice with dielectric-dependent PBE0, 6 runs (95 atoms): 208 to 405 s each on 16 vCPUs (AMD EPYC).", "melt and quench of the insulator on the channel with PET-MAD, 10 runs (277 atoms): 827 to 2,164 s each on 16 vCPUs (AMD EPYC, Intel Xeon).", "r²SCAN relaxation of the stack in our DFT code, 10 runs (367 atoms): 367 to 754 s each on 16 vCPUs (AMD EPYC, Intel Xeon)."]}